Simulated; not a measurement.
{"formula": "Cu2Se3O6", "space_group": "P-1", "property": "refractive index and optical absorption", "method": {"name": "r²SCAN+rVV10 by independent particles, moved to HSE06's gap, without excitons, local fields, phonons or spin–orbit coupling", "program": "dft", "known_error": "We have no test on magnets, and in our tests on 54 other crystals with direct gaps over 1.2 eV, it missed the refractive index measured below the gap by 3% on average."}, "notes": ["The onsets share the error of HSE06's gap. In our tests on nine magnetic oxides of copper, HSE06's gap was always wider than the measured one, by 1.4 eV on average.", "The remaining notes are on the crystal's structure and ground state.", "r²SCAN binds monovalent Cu in oxides too weakly against divalent Cu and the metal, by about 0.1 eV for each Cu atom in our test against measurement. So it makes Cu₂O unstable against CuO and Cu, though the real one is stable.", "Without a U, the gap in r²SCAN+rVV10 of a compound with moments on an open d shell can be several times too narrow.", "r²SCAN+rVV10 can choose the wrong magnetic order, or give one to a crystal that really has none."], "caution": "Some of these results are doubtful; see the notes after them.", "structure": {"cell": {"a": 5.773, "b": 6.412, "c": 9.527, "alpha": 90.26, "beta": 91.57, "gamma": 107.16}, "sites": [["Cu", "2i", 0.0631, 0.3251, 0.4084], ["Cu", "2i", 0.2957, 0.6055, 0.0315], ["Se", "2i", 0.0678, 0.9302, 0.8622], ["Se", "2i", 0.3885, 0.8243, 0.3489], ["Se", "2i", 0.3864, 0.4846, 0.6935], ["O", "2i", 0.0478, 0.6709, 0.9176], ["O", "2i", 0.132, 0.9306, 0.6883], ["O", "2i", 0.1536, 0.645, 0.4333], ["O", "2i", 0.2811, 0.8133, 0.1817], ["O", "2i", 0.3861, 0.3093, 0.3698], ["O", "2i", 0.449, 0.4897, 0.8725]], "relaxed_in": "r²SCAN+rVV10", "starting_structure": "a calculated one from the Alexandria database"}, "values": {"refractive_index_at_long_wavelengths": 3.25, "electronic_permittivity": 10.6, "refractive_index_at_589_nm": 2.39, "refractive_index_at_589_nm_by_polarisation": {"at 36° from c": 1.94, "nearly perpendicular to the ac plane": 2.46, "at 35° from a": 2.72}, "birefringence_at_long_wavelengths": 0.939, "birefringence_at_589_nm": 0.777, "abbe_number": null, "onset_of_direct_absorption_at_1_per_μm_eV": 0.71, "onset_above_band_gap_eV": 0.0, "onset_of_direct_absorption_at_10_per_μm_eV": 0.85, "direct_absorption_at_589_nm_per_μm": 13, "efficiency_of_an_ideal_solar_cell_0.5_μm_thick_by_direct_absorption_percent": 23.9}, "ground_state": {"method": "r²SCAN+rVV10", "program": "dft", "energy_above_hull_meV_per_atom": 137, "magnetic_order": "antiferromagnetic"}, "notes_on_the_results": {"notes": ["Every transition is moved up by 0.42 eV, which makes the least direct gap 0.71 eV, as in HSE06. That is also its band gap.", "The transition across r²SCAN+rVV10's least direct gap is weak: its Kane energy 2|p|²/m is 0.16 eV, as a mean over polarisations. No transition at that point up to 3.0 eV higher has a mean Kane energy of 1 eV.", "Some polarisation reaches 1 per μm at 0.71 eV, and at 0.82 eV all of them do, a spread of 0.12 eV. The first polarisation lies at 25° from b and the last at 28° from c, 87° apart.", "Up to 8 eV, the mean ε₂, smoothed by 0.1 eV, has 5 peaks, of which the lowest in energy and the most prominent are 13 at 1.2 eV, 4.4 at 2.3 eV, 4.7 at 3.2 eV and 3.6 at 4.6 eV.", "Light of 589 nm lies above the direct gap, so the index there is the real part of a complex one, which we haven't tested and which can change fast with the wavelength. The mean index doesn't rise from 656 nm to 486, where it is 2.27 and 2.09, so it has no Abbe number.", "Sunlight (AM1.5G) offers 60.4 mA/cm² above the band gap of 0.71 eV, of which a film 500 nm thick on a mirror, with no reflection at its front, absorbs 60.3. With only the radiative loss of a perfect absorber with that gap, a film's efficiency would be 23.9%. That is as uncertain as the absorption near the edge.", "The shift exceeds the gap that it corrects, so the strength of the absorption near the edge is uncertain. Where that absorption is strong, the index is uncertain too, even at long wavelengths. In a magnet one shift for all transitions is crude, and those within an ion's own shell, which colour many such crystals, are missing. Local fields would lower the index and the absorption most for light polarised perpendicular to its layers. In our tests on four layered semiconductors, that index less the one within the layers was 0.2 to 0.6 too high, so a large birefringence may be half the real one, and a small one many times too small or of the wrong sign."]}, "run_times": {"this_property": ["HSE06 single point with band energies, 3 runs (44 atoms, 12 k-points, bands at 7 k-points, spin-polarised): 2.2 to 5.8 min each on 32 vCPUs (AMD EPYC), summing to 11 min.", "PBEsol+U single point, 2 runs (44 atoms, 9 k-points, spin-polarised): 11 s each on 16 vCPUs (AMD EPYC).", "PBEsol+U search for the lowest filling of the orbitals (44 atoms, 9 k-points, spin-polarised, light settings): 42 s on 16 vCPUs (AMD EPYC).", "r²SCAN+rVV10 single point with independent-particle optics (44 atoms, 60 k-points, 30-point k-mesh for the optics, 384 bands, k·p interpolation between the k-points, spin-polarised): 3.7 min on 16 vCPUs (AMD EPYC).", "r²SCAN+rVV10 single point with independent-particle optics (44 atoms, 60 k-points, 1 k-point for the optics, 51 empty bands, spin-polarised): 4.7 min on 16 vCPUs (AMD EPYC).", "Together these used 8.2 vCPU-hours."]}}